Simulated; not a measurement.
{"material": "amorphous Zr₅₄Cu₄₆", "family": "amorphous metals", "design": {"base": "Cu", "second": "Zr", "second_percent": 54, "third": null, "third_percent": 0, "fourth": null, "fourth_percent": 0}, "nominal_atomic_percent": {"Cu": 46.0, "Zr": 54.0}, "method": "The learned potential PET-MAD-S 1.6 cooled 6 melts of about 100 atoms (starting temperature 1800 to 1900 K) at 14 to 15 K/ps, with its pressure corrected to DFT's, to 45% of their starting temperature, and then to 300 K in a few ps. r²SCAN then relaxed each glass's atoms and volume at 0 K. So fast a quench leaves more disorder than a real glass has, and the composition may really crystallise or unmix. VASP then calculated the cells in r²SCAN at one k-point, without spin. A cell counts as relaxed if no force is over 0.15 eV/Å. For the moduli, our DFT code relaxed the atoms of each cell further, to a tolerance of 0.01 eV/Å, in r²SCAN at one k-point, at VASP's volume and with spin treated as in VASP. In the cells that gave moduli, atoms moved by up to 0.27 Å, so some of the moduli are of a slightly different structure from the other values'. Our DFT code then relaxed the atoms again under each of six strains, at ±1%. A cell gives no moduli if an atom then moves by over 0.15 Å. The cells that stay elastic may be stiffer than the others. One k-point is coarse for a metal, so a finer mesh could move the moduli either way. The moduli are Voigt's averages, an upper bound. Neighbours are counted within the mean of their solid-angle shells, and their means are over the atoms. The mean bond length is over all those pairs. The check against measurements used each kind of bond's median instead, and not this mean. In the list of neighbours alone, the pairs of Zr with any metal are instead counted up to the first minimum in each pair's radial distribution function, pooled over our metallic glasses: 3.82 Å for Cu–Zr and 4.18 Å for Zr–Zr. Those minima are broad, and cutoffs that were 0.1 Å shorter would lower the count around Zr by 2%. The longest of those pairs needn't touch. The solid-angle shells leave out a large atom's furthest neighbours, so the mean coordination number is under this list's average of 13.2, and the mean bond length is shorter than it would be over this list's pairs. Counts up to those minima weren't in the check against measurements. The formation energy is from the elements' crystals and molecules, whose runs had their own cutoff and k-meshes, with no correction.", "check_against_measurements": {"summary": "Against measurements on amorphous metals, this method's mean error, and its root-mean-square error in a change, were: density 3% high and 9% (31 cases); Young's modulus 9% low and 17% (58 cases, and 2 with no value). Over amorphous materials of all sorts, they were 1% high and 2% for 50 bond lengths, and 1% high and 13% for 53 coordination numbers. No formation energy or thermal conductivity was compared. Magnetisations were compared almost only for alloys rich in Fe, Co and Ni. The spins start parallel, so a dilute alloy can keep a moment here and really be no ferromagnet, as Co₄₅Y₅₅ did, with 0.12 T. Moduli for which DFT relaxed the atoms under strain, as here, weren't compared with measurements. In those that were, a learned potential proposed how the atoms shift, which relaxes them less fully, and so gives stiffer values. So this record's method is probably further below measured moduli, on average, than that comparison shows.", "properties": {"density": {"bar": "missed, with an error in a change of 9%, against a bar of 5.5% and 80% for predicting no change", "least_change_taken_as_resolved": "10%"}, "Young's modulus": {"bar": "unchecked", "least_change_taken_as_resolved": "22%"}}}, "density_g_per_cm3": {"mean": 7.296, "standard_error": 0.007, "cells": 6}, "youngs_modulus_gpa": {"mean": 63.32, "standard_error": 3.312, "cells": 5}, "mean_coordination": {"mean": 12.17, "standard_error": 0.062, "cells": 6}, "mean_bond_length_angstrom": {"mean": 2.974, "standard_error": 0.003, "cells": 6}, "formation_energy_ev_per_atom": {"mean": -0.038, "standard_error": 0.002, "cells": 6}, "reuss_lower_bound_on_youngs_modulus_gpa": 55.968, "neighbours": {"Cu": {"Cu": {"number": 3.913, "median_distance_angstrom": 2.612}, "Zr": {"number": 7.217, "median_distance_angstrom": 2.841}}, "Zr": {"Cu": {"number": 6.148, "median_distance_angstrom": 2.841}, "Zr": {"number": 8.778, "median_distance_angstrom": 3.277}}}, "notes_on_the_results": {"remarks": ["Cell 6 gave no elastic constants. An atom moved by over 0.15 Å under a strain of 1%, which doesn't count as elastic."]}, "run_times": ["melt and quench on the learned potential PET-MAD-S 1.6, 6 runs (100 atoms): 4,202 to 6,326 s each on 4 vCPUs (AMD EPYC, Intel Xeon).", "tight r²SCAN relaxation in our DFT code, 6 runs (100 atoms): 45 to 145 s each on 16 vCPUs (AMD EPYC, Intel Xeon).", "r²SCAN relaxations in our DFT code at a strain of each sign, 31 runs (100 atoms): 62 to 221 s each on 16 vCPUs (AMD EPYC, Intel Xeon)."]}